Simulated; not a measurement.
{"formula": "YCo2Al10", "space_group": "Cmcm", "property": "electric field gradients and quadrupole couplings", "method": {"name": "r²SCAN", "program": "dft", "known_error": "In our tests on 74 crystals, 83 quadrupole couplings of various elements lay typically 10% from the measured ones, and within 25% four times in five, though small ones can be far off."}, "notes": ["The gradients are for atoms at rest. Vzz is the tensor's principal value of largest size. A coupling is the size of eQVzz/h, for the isotope's tabulated quadrupole moment Q (Stone, IAEA, INDC(NDS)-0833, 2021). A site's number counts its element's sites in the structure's order.", "The remaining notes are on the crystal's structure and ground state.", "r²SCAN puts the magnetic metals Cr, Fe and Co too low in energy beside many of their compounds, so one that has been made can seem unstable, most of all where that element is among its competing phases."], "caution": "Some of these results are doubtful; see the notes after them.", "structure": {"cell": {"a": 8.825, "b": 10.083, "c": 8.897}, "sites": [["Y", "4c", 0, 0.1255, 0.25], ["Co", "8d", 0.25, 0.25, 0], ["Al", "8e", 0.2252, 0, 0], ["Al", "8f", 0, 0.1577, 0.5983], ["Al", "8f", 0, 0.3765, 0.052], ["Al", "8g", 0.149, 0.6269, 0.25], ["Al", "8g", 0.2298, 0.3625, 0.25]], "relaxed_in": "r²SCAN", "starting_structure": "a guess, made by putting other elements into another crystal's structure, and relaxing or resizing it with learned potentials"}, "values": {"sites": {"Y": {"Vzz_1e21_V_per_m2": 1.36, "asymmetry": 0.09}, "Co": {"Vzz_1e21_V_per_m2": -0.49, "asymmetry": 0.95, "isotope": "59Co", "quadrupole_coupling_size_MHz": 5.01, "highest_NQR_line_MHz": 0.969}, "Al1": {"Vzz_1e21_V_per_m2": -2.45, "asymmetry": 0.22, "Vzz_axis": "along b (towards a neighbouring Co)", "isotope": "27Al", "quadrupole_coupling_size_MHz": 8.67, "highest_NQR_line_MHz": 2.58}, "Al2": {"Vzz_1e21_V_per_m2": 1.93, "asymmetry": 0.22, "Vzz_axis": "at 86° to its shortest bond (to Co)", "isotope": "27Al", "quadrupole_coupling_size_MHz": 6.85, "highest_NQR_line_MHz": 2.04}, "Al3": {"Vzz_1e21_V_per_m2": 2.37, "asymmetry": 0.02, "Vzz_axis": "at 45° to its shortest bond (to Al)", "isotope": "27Al", "quadrupole_coupling_size_MHz": 8.41, "highest_NQR_line_MHz": 2.52}, "Al4": {"Vzz_1e21_V_per_m2": -0.94, "asymmetry": 0.43, "Vzz_axis": "towards a neighbouring Al", "isotope": "27Al", "quadrupole_coupling_size_MHz": 3.34, "highest_NQR_line_MHz": 0.969}, "Al5": {"Vzz_1e21_V_per_m2": 1.99, "asymmetry": 0.63, "Vzz_axis": "at 89° to its shortest bond (to Co)", "isotope": "27Al", "quadrupole_coupling_size_MHz": 7.04, "highest_NQR_line_MHz": 1.98}}}, "ground_state": {"method": "r²SCAN", "program": "dft", "energy_above_hull_meV_per_atom": 2, "magnetic_order": "none"}, "notes_on_the_results": {"notes": ["By Löwdin's projections, Al1's p orbital along the axis of Vzz holds 0.83 electrons, and the two across it 0.70 each on average; Al3's p orbital along the axis of Vzz holds 0.65 electrons, and the two across it 0.77 each on average; Al5's p orbital along the axis of Vzz holds 0.70 electrons, and the two across it 0.79 each on average. These counts move charge from anions to cations, so they compare only between sites with like neighbours, and to about 0.03 electron. In our tests an imbalance of under 0.2 electron followed the gradient poorly.", "At Y and Co, a coarser mesh of k-points may change the gradient by up to a quarter, or by 0.04 × 10²¹ V/m² where it is small.", "Where the asymmetry is near 1, Vzz's sign and axis say little."]}, "run_times": {"this_property": ["r²SCAN single point with electric field gradients, 2 runs (26 atoms): 10 s (128 k-points) and 12 s (256 k-points) on 16 vCPUs (AMD EPYC).", "r²SCAN single point (26 atoms, 240 k-points): 21 s on 16 vCPUs (AMD EPYC).", "Together these used 11 vCPU-minutes."]}}